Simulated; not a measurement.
{"series": "B on Hf's site in different crystals", "what_changes": "the host, in order of its band gap", "about": "These values are gathered from the members' own records, and the series may have further members that aren't given here. A pair of members is compared in the methods that have both. The methods disagree on it if two put it in opposite orders, each by more than any stated margin, and it's otherwise too close to tell if one is within that margin. Signs are counted likewise. A percentage is null where the mean size is within the margin. Agreement between methods doesn't show that they're right.", "quantities": [{"quantity": "the donor level, at which it stops being positive, in eV below the conduction-band bottom", "methods_and_checks": ["Each member is one guest atom in a supercell at one k-point, corrected for the cell's size, and usually by a larger cell in r²SCAN, which in narrow gaps has four. With VASP its structures were searched for in PBEsol and relaxed in r²SCAN, with rVV10 where that is named. The hybrids HSE06 and DD-RSH-CAM, in our DFT code, start mainly from those and from each other's, and r²SCAN's levels are set against HSE06's band edges, so the three aren't independent. Spin–orbit coupling is left out. Where an element has several sites, members may be on different ones. A value that isn't settled is left out, and the members' own records have further doubts. On 104 measured levels r²SCAN was 14% of the gap off on average, which passed our mark. It missed on 3d metals on a site and in Ge. On 105 measured levels HSE06 was 13% of the gap off on average, which passed our mark. It missed on 3d metals on a site, on interstitials and in Ge. On 98 measured levels DD-RSH-CAM was 16% of the gap off on average, which passed our mark. It missed on 3d metals on a site, on interstitials, in Ge, on single acceptors, on interstitial hydrogen and on 3d metals. The tests of the method as it's run here weren't blind: the calculation, and our rules for which values count, were refined after results on those cases had been seen, though nothing was fitted to them. In earlier blind tests against measurement, all three passed our mark on hydrogen and missed it on single donors, and r²SCAN passed it on 3d metals and missed it on single acceptors. A level in the gap is never negative, so the tally of signs says nothing here."], "members": [{"member": "HfS2 (P-3m1)", "note": "It is (+1/−1) in each method.", "r²SCAN+rVV10": 1.41, "HSE06": 1.25, "DD-RSH-CAM": 1.32}, {"member": "HfZrO4 (P-1)", "note": "It is (+3/−1) in HSE06. It is (+3/0) in DD-RSH-CAM. It isn't settled in r²SCAN.", "HSE06": 4.47, "DD-RSH-CAM": 4.87}, {"member": "HfZrO4 (P2_1)", "note": "It is (+1/−1) in each method.", "r²SCAN": 4.55, "HSE06": 4.43, "DD-RSH-CAM": 4.78}, {"member": "HfO2 (P2_1/c)", "note": "It is (+3/−1) in HSE06. It is (+3/0) in DD-RSH-CAM. It isn't settled in r²SCAN.", "HSE06": 4.8, "DD-RSH-CAM": 5.22}, {"member": "HfO2 (Pca2_1)", "note": "It is (+1/−1) in HSE06 and DD-RSH-CAM. It rests on a trapped carrier's orbital in r²SCAN.", "r²SCAN": 5.1, "HSE06": 4.8, "DD-RSH-CAM": 5.18}, {"member": "HfSiO4 (I4_1/amd)", "note": "It is (+1/−1) in HSE06. It isn't settled in r²SCAN.", "HSE06": 5.88, "DD-RSH-CAM": 6.69}], "agreement": {"margin": 0.05, "all methods": {"on_each_member's_sign": {"agree": 6, "disagree": 0}, "on_each_pair's_order": {"agree": 13, "disagree": 0, "too_close_to_tell": 2}}, "DD-RSH-CAM against HSE06": {"on_each_member's_sign": {"agree": 6, "disagree": 0}, "on_each_pair's_order": {"agree": 13, "disagree": 0, "too_close_to_tell": 2}, "mean_difference": 0.405, "mean_absolute_difference_as_percent_of_the_mean_size": 9.5, "mean_absolute_difference_in_changes_between_members_as_percent_of_their_mean_size": 16.0}, "r²SCAN against HSE06": {"on_each_member's_sign": {"agree": 2, "disagree": 0}, "on_each_pair's_order": {"agree": 1, "disagree": 0}, "mean_difference": 0.21, "mean_absolute_difference_as_percent_of_the_mean_size": 4.6, "mean_absolute_difference_in_changes_between_members_as_percent_of_their_mean_size": 48.6}}}, {"quantity": "the acceptor level, at which it turns negative, in eV above the valence-band top", "methods_and_checks": ["Each member is one guest atom in a supercell at one k-point, corrected for the cell's size, and usually by a larger cell in r²SCAN, which in narrow gaps has four. With VASP its structures were searched for in PBEsol and relaxed in r²SCAN, with rVV10 where that is named. The hybrids HSE06 and DD-RSH-CAM, in our DFT code, start mainly from those and from each other's, and r²SCAN's levels are set against HSE06's band edges, so the three aren't independent. Spin–orbit coupling is left out. Where an element has several sites, members may be on different ones. A value that isn't settled is left out, and the members' own records have further doubts. On 104 measured levels r²SCAN was 14% of the gap off on average, which passed our mark. It missed on 3d metals on a site and in Ge. On 105 measured levels HSE06 was 13% of the gap off on average, which passed our mark. It missed on 3d metals on a site, on interstitials and in Ge. On 98 measured levels DD-RSH-CAM was 16% of the gap off on average, which passed our mark. It missed on 3d metals on a site, on interstitials, in Ge, on single acceptors, on interstitial hydrogen and on 3d metals. The tests of the method as it's run here weren't blind: the calculation, and our rules for which values count, were refined after results on those cases had been seen, though nothing was fitted to them. In earlier blind tests against measurement, all three passed our mark on hydrogen and missed it on single donors, and r²SCAN passed it on 3d metals and missed it on single acceptors. A level in the gap is never negative, so the tally of signs says nothing here."], "members": [{"member": "HfS2 (P-3m1)", "note": "It is (+1/−1) in each method.", "r²SCAN+rVV10": 0.45, "HSE06": 0.61, "DD-RSH-CAM": 0.75}, {"member": "HfZrO4 (P-1)", "note": "It is (+3/−1) in HSE06. It rests on a trapped carrier's orbital in r²SCAN.", "r²SCAN": 1.11, "HSE06": 0.98, "DD-RSH-CAM": 1.77}, {"member": "HfZrO4 (P2_1)", "note": "It is (+1/−1) in each method.", "r²SCAN": 1.16, "HSE06": 1.31, "DD-RSH-CAM": 1.94}, {"member": "HfO2 (P2_1/c)", "note": "It is (+3/−1) in HSE06. It rests on a trapped carrier's orbital in r²SCAN.", "r²SCAN": 1.14, "HSE06": 0.93, "DD-RSH-CAM": 1.74}, {"member": "HfO2 (Pca2_1)", "note": "It is (+1/−1) in HSE06 and DD-RSH-CAM. It rests on a trapped carrier's orbital in r²SCAN.", "r²SCAN": 1.18, "HSE06": 1.29, "DD-RSH-CAM": 1.95}, {"member": "HfSiO4 (I4_1/amd)", "note": "It is (+1/−1) in HSE06. It rests on a trapped carrier's orbital in r²SCAN.", "r²SCAN": 1.89, "HSE06": 1.36, "DD-RSH-CAM": 2.62}], "agreement": {"margin": 0.05, "all methods": {"on_each_member's_sign": {"agree": 6, "disagree": 0}, "on_each_pair's_order": {"agree": 9, "disagree": 0, "too_close_to_tell": 6}}, "DD-RSH-CAM against HSE06": {"on_each_member's_sign": {"agree": 6, "disagree": 0}, "on_each_pair's_order": {"agree": 12, "disagree": 0, "too_close_to_tell": 3}, "mean_difference": 0.715, "mean_absolute_difference_as_percent_of_the_mean_size": 66.2, "mean_absolute_difference_in_changes_between_members_as_percent_of_their_mean_size": 120.6}, "r²SCAN against HSE06": {"on_each_member's_sign": {"agree": 5, "disagree": 0}, "on_each_pair's_order": {"agree": 4, "disagree": 0, "too_close_to_tell": 6}, "mean_difference": 0.122, "mean_absolute_difference_as_percent_of_the_mean_size": 19.3, "mean_absolute_difference_in_changes_between_members_as_percent_of_their_mean_size": 141.2}}}, {"quantity": "formation energy from the elements at 0 K, with the Fermi level in mid-gap, in eV", "methods_and_checks": ["The guest comes from its element at 0 K, and any atom that it replaces returns to its own, so no compound limits their chemical potentials. The Fermi level is in the middle of HSE06's gap, and each method has its own lowest charge there. The elements have r²SCAN's structures and magnetic orders in each method, but for weak moments and moves worth under 0.05 eV, and any change that r²SCAN found in a larger supercell is added in each. Unless it's noted otherwise, the r²SCAN and rev-vdW-DF2 values are VASP's, shifted by our DFT code's difference from it on single points in r²SCAN. The HSE06 value comes from the same code and supercells as its levels, with no dispersion forces. The rev-vdW-DF2 value comes from single points in VASP on r²SCAN's structures and spins, at each charge within 0.5 eV of the lowest in r²SCAN. HSE06's and rev-vdW-DF2's formation energies haven't been checked against measurements."], "members": [{"member": "HfS2 (P-3m1)", "note": "HSE06's value rests on elemental Hf, and a hybrid is poorly suited to a metal with partly filled d bands.", "r²SCAN+rVV10": 5.87, "HSE06": 5.96, "rev-vdW-DF2": 5.34}, {"member": "HfZrO4 (Cmmm)", "note": "HSE06's value rests on elemental Hf, and a hybrid is poorly suited to a metal with partly filled d bands. The shift of VASP's values is 0.27 eV downwards.", "r²SCAN": 6.31, "HSE06": 6.14, "rev-vdW-DF2": 5.81}, {"member": "HfZrO4 (P-1)", "note": "HSE06's value rests on elemental Hf, and a hybrid is poorly suited to a metal with partly filled d bands. The shift of VASP's values is 0.23 eV downwards.", "r²SCAN": 5.71, "HSE06": 5.47, "rev-vdW-DF2": 5.36}, {"member": "HfZrO4 (P2_1)", "note": "HSE06's value rests on elemental Hf, and a hybrid is poorly suited to a metal with partly filled d bands. The shift of VASP's values is 0.24 eV downwards.", "r²SCAN": 5.69, "HSE06": 5.47, "rev-vdW-DF2": 5.32}, {"member": "HfO2 (P2_1/c)", "note": "HSE06's value rests on elemental Hf, and a hybrid is poorly suited to a metal with partly filled d bands. The shift of VASP's values is 0.23 eV downwards.", "r²SCAN": 5.61, "HSE06": 5.39, "rev-vdW-DF2": 5.29}, {"member": "HfO2 (Pca2_1)", "note": "HSE06's value rests on elemental Hf, and a hybrid is poorly suited to a metal with partly filled d bands. The shift of VASP's values is 0.21 eV downwards.", "r²SCAN": 5.59, "HSE06": 5.4, "rev-vdW-DF2": 5.27}, {"member": "HfO2 (P4_2/nmc)", "note": "HSE06's value rests on elemental Hf, and a hybrid is poorly suited to a metal with partly filled d bands. The shift of VASP's values is 0.22 eV downwards.", "r²SCAN": 5.61, "HSE06": 5.42, "rev-vdW-DF2": 5.35}, {"member": "HfSiO4 (I4_1/amd)", "note": "HSE06's value rests on elemental Hf, and a hybrid is poorly suited to a metal with partly filled d bands.", "r²SCAN": 8.31, "HSE06": 8.13, "rev-vdW-DF2": 7.94}], "agreement": {"margin": 0.1, "all methods": {"on_each_member's_sign": {"agree": 8, "disagree": 0}, "on_each_pair's_order": {"agree": 13, "disagree": 0, "too_close_to_tell": 15}}, "rev-vdW-DF2 against HSE06": {"on_each_member's_sign": {"agree": 8, "disagree": 0}, "on_each_pair's_order": {"agree": 13, "disagree": 0, "too_close_to_tell": 15}, "mean_difference": -0.213, "mean_absolute_difference_as_percent_of_the_mean_size": 3.6, "mean_absolute_difference_in_changes_between_members_as_percent_of_their_mean_size": 21.5}, "r²SCAN against HSE06": {"on_each_member's_sign": {"agree": 7, "disagree": 0}, "on_each_pair's_order": {"agree": 11, "disagree": 0, "too_close_to_tell": 10}, "mean_difference": 0.201, "mean_absolute_difference_as_percent_of_the_mean_size": 3.4, "mean_absolute_difference_in_changes_between_members_as_percent_of_their_mean_size": 3.3}}}]}